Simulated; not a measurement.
{"formula": "Ni8Te", "space_group": "I4/mmm", "property": "relaxed structure and formation energy", "method": {"name": "r²SCAN", "program": "dft", "known_error": "On magnetic metals in our tests, it missed measured formation enthalpies by 0.08 eV per atom and volumes by 2% on average. Its competing phases and elements may have used any of our builds. Put on one zero, their energies agreed within 0.13 meV per atom in nine of ten, but about one magnetic run in fifty ended in another state."}, "notes": ["A learned potential took the relaxation's first steps, and DFT finished it. No distortion of lower symmetry was looked for, except any that an order of spins or orbitals brings, so the crystal may be unstable against one.", "The values with spin–orbit coupling rest on a further run, with no atom moved and the spins started along c. All the others leave it out.", "The hull is built from a list of measured and predicted phases of these elements, in the same method. Most of those were relaxed by a learned potential and then loosely by DFT, which in a few left the potential's cell as it was.", "In our tests the cohesive energies of 22 transition metals missed by 0.4 eV per atom on average, and a compound carries its elements' errors in proportion.", "The states at the Fermi level are averaged over about 0.1 eV.", "A label such as Ni1 counts that element's sites, in the structure's order.", "The formation energy is relative to ferromagnetic fcc Ni and trigonal Te.", "Our list of phases has no other structure of this formula, so none was compared.", "r²SCAN can give a metal moments that are too large, or that the real one lacks, and can choose the wrong order."], "values": {"formation_energy_eV_per_atom": 0.074, "energy_above_hull_meV_per_atom": 119, "cohesive_energy_eV_per_atom": 4.31, "band_gap_eV": 0.0, "states_at_fermi_level_per_eV_per_atom": 1.11, "unenhanced_sommerfeld_coefficient_mJ_per_K2_per_mol_of_atoms": 2.63, "density_g_per_cm3": 9.58, "volume_Å3_per_atom": 11.5, "magnetic_order": "ferromagnetic", "kind_of_order_is_decided_in_this_method": true, "net_moment_μB_per_formula_unit": 4.04, "formation_energy_with_spin_orbit_eV_per_atom": 0.078, "band_gap_with_spin_orbit_eV": 0.0, "states_at_fermi_level_with_spin_orbit_per_eV_per_atom": 1.12, "dimensions_of_bonding": 3, "is_polar": false, "nearest_neighbours_Å": {"Ni–Ni": 2.41, "Ni–Te": 2.58}, "neighbours": {"Ni1": "10 Ni at 2.45 to 2.61 Å and 2 Te at 2.58 Å", "Ni2": "11 Ni (1 at 2.41, 6 at 2.48 and 4 at 2.57 Å) and 1 Te at 2.58 Å", "Te": "12 Ni at 2.58 Å [TeNi₁₂ cuboctahedron]"}, "lowest_mixture_of_other_formulas": [{"formula": "Ni", "share_of_atoms": 0.722}, {"formula": "Ni3Te2", "space_group": "R32", "share_of_atoms": 0.278, "formation_energy_eV_per_atom": -0.162, "structure_is_by_analogy": true}], "energy_above_that_mixture_meV_per_atom": 119}, "structure": {"cell": {"a": 7.572, "c": 3.609}, "sites": [["Ni", "8h", 0.3276, 0.3276, 0], ["Ni", "8i", 0.3406, 0, 0], ["Te", "2a", 0, 0, 0]], "relaxed_in": "r²SCAN", "before_relaxation": {"source": "a calculated one from the Alexandria database", "space_group": "I4/mmm", "cell": {"a": 7.649, "c": 3.641}, "sites": [["Ni", "8h", 0.3276, 0.3276, 0], ["Ni", "8i", 0.3402, 0, 0], ["Te", "2a", 0, 0, 0]]}}, "notes_on_the_results": {"notes": ["The Ni₃Te₂ in the mixture lies 14 meV per atom below a measured form, which is in space group P2_1/m (COD 1533591)."]}, "run_times": {"relaxation_and_ground_state": ["The learned potential PET-OMat, first guess at the structure, which DFT may not use (9 atoms): 9 s on 4 vCPUs (AMD EPYC).", "r²SCAN single point, 4 runs (9 atoms): from 8 s (81 k-points, spin-polarised) to 19 s (640 k-points, spin-polarised, light settings) on 4 vCPUs (AMD EPYC), summing to 56 s.", "r²SCAN single point, 8 runs (spin-polarised): from 7 s (9 atoms, 1,029 k-points) to 2.5 min (18 atoms, 648 k-points) on 16 vCPUs, summing to 4.6 min.", "r²SCAN relaxation, 2 runs (spin-polarised): 13 s (9 atoms, 375 k-points, 6 steps) and 32 s (18 atoms, 180 k-points, 5 steps) on 16 vCPUs (AMD EPYC).", "r²SCAN single point (9 atoms, 648 k-points, spin-polarised, light settings): 70 s on 4 vCPUs (AMD EPYC).", "r²SCAN single point, 3 runs (9 atoms, 648 k-points, spin-polarised, light settings): 32 s to 4.0 min each on 16 vCPUs (AMD EPYC), summing to 5.7 min.", "r²SCAN single point with band energies (9 atoms, 1,296 k-points, bands at 229 k-points, spin-polarised): 21 s on 16 vCPUs (AMD EPYC).", "r²SCAN single point with density of states (9 atoms, 192 k-points, 1,536-point k-mesh for the density of states, spin-polarised): 11 s on 16 vCPUs (AMD EPYC).", "r²SCAN+SOC single point with density of states (9 atoms, 192 k-points, 1,536-point k-mesh for the density of states): 34 s on 16 vCPUs (Intel Xeon).", "Together these used 3.4 vCPU-hours."]}}